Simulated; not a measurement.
{"formula": "Sc2Zr4In3C3", "space_group": "C2/c", "property": "plasma frequency and Fermi velocity", "method": {"name": "r²SCAN", "program": "The DFT code and BoltzTraP2 26.3.1", "known_error": "In our tests on 28 metals, its plasma frequencies missed the measured ones by 13% in the median and were mostly too high, most of all in the magnets Fe and FeSn, at 1.7 and 2.6 times the measured."}, "notes": ["BoltzTraP2 interpolated the bands from 7453 irreducible k-points. The sums over the Fermi surface are at 300 K, without spin–orbit coupling. The plasma frequency is Drude's, unscreened. All electrons are taken to have one mean free path λ, which isn't calculated. Correlations that make electrons heavier are left out."], "values": {"plasma_frequency_eV": 3.53, "rms_fermi_velocity_1e5_m_per_s": 4.34, "resistivity_times_mean_free_path_1e-16_ohm_m2": 18.7, "lowest_plasma_frequency_eV": 1.41, "highest_plasma_frequency_eV": 4.23, "resistivity_times_mean_free_path_along_best_axis_1e-16_ohm_m2": 13.4, "resistivity_times_mean_free_path_along_worst_axis_1e-16_ohm_m2": 84.5}, "structure": {"cell": {"a": 10.058, "b": 5.814, "c": 15.492, "beta": 102.55}, "sites": [["Sc", "8f", 0.0536, 0.0816, 0.9173], ["Zr", "8f", 0.1104, 0.4127, 0.0815], ["Zr", "8f", 0.2246, 0.4186, 0.4185], ["In", "4e", 0, 0.5751, 0.25], ["In", "8f", 0.1709, 0.0871, 0.251], ["C", "4c", 0.25, 0.25, 0], ["C", "8f", 0.0854, 0.2559, 0.5]], "relaxed_in": "r²SCAN", "starting_structure": "a calculated one from the Open Quantum Materials Database"}, "ground_state": {"method": "r²SCAN", "program": "dft", "energy_above_hull_meV_per_atom": 48, "magnetic_order": "none"}, "notes_on_the_results": {"notes": ["The plasma frequency is 4.23 eV along a, 4.18 along b and 1.41 normal to the ab plane, with a root mean square of 3.53. On their own k-mesh, these sums have 0.47 states per eV and atom at the Fermi level.", "The resistivity times λ is 13.4 × 10⁻¹⁶ Ω m² along a, 13.6 along b and 84.5 normal to the ab plane, with a harmonic mean of 18.7."]}, "run_times": {"this_property": ["r²SCAN single point with band energies, 19 runs (24 atoms, 96 k-points): from 20 s (bands at 57 k-points) to 5.6 min (bands at 1,065 k-points) on 16 vCPUs, summing to 39 min.", "BoltzTraP2, band interpolation and Boltzmann transport, 5 runs (24 atoms, 9 bands): from 3 s (57 irreducible k-points) to 57 s (2,736 irreducible k-points) on 4 vCPUs (AMD EPYC), summing to 77 s.", "BoltzTraP2, band interpolation and Boltzmann transport (24 atoms, 9 bands, 7,453 irreducible k-points): 2.5 min on 32 vCPUs (Intel Xeon).", "Together these used 12 vCPU-hours."]}}